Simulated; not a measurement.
{"formula": "Cu3O2", "space_group": "R-3m", "property": "band gap", "method": {"name": "HSE06, without phonons or spin–orbit coupling", "program": "dft", "known_error": "In our tests HSE06 and r²SCAN disagreed on which magnets are half-metals, as on Co₂MnSi and Co₂FeSi, and we have no test of one spin's gap against measurement."}, "notes": ["HSE06 exaggerates a metal's splitting of the spins, and can make a half-metal of one that really has no such gap, or no moments.", "The calculation keeps the crystal's symmetry, so it could miss a gap that needs orbitals or charges to order, or atoms to pair.", "The remaining notes are on the crystal's structure and ground state.", "r²SCAN binds monovalent Cu in oxides too weakly against divalent Cu and the metal, by about 0.1 eV for each Cu atom in our test against measurement. So it makes Cu₂O unstable against CuO and Cu, though the real one is stable.", "Without a U, r²SCAN can turn an insulating oxide or halide with moments into a metal."], "caution": "The crystal's structure or ground state is in some doubt; see the notes after the results.", "structure": {"cell": {"a": 5.843, "c": 6.37}, "sites": [["Cu", "9d", 0.5, 0, 0.5], ["O", "6c", 0, 0, 0.2688]], "relaxed_in": "r²SCAN", "starting_structure": "a calculated one from the Alexandria database"}, "values": {"band_gap_eV": 0.0, "gap_of_one_spin_eV": 2.88, "sizes_of_the_largest_moments_within_atomic_spheres_μB": {"Cu": 0.31}}, "ground_state": {"method": "r²SCAN", "program": "dft", "energy_above_hull_meV_per_atom": 129, "band_gap_eV": 0.0, "magnetic_order": "ferromagnetic"}, "notes_on_the_results": {"notes": ["It is a half-metal in HSE06: the majority spin has a gap of 2.88 eV, with the Fermi level about 1.0 eV above the gap's lower edge.", "In r²SCAN it isn't a half-metal.", "The remaining notes are on the crystal's structure and ground state.", "DFT often gives a metal weak moments that the real one lacks, so this one's may not be real."]}, "run_times": {"this_property": ["HSE06 single point with band energies (5 atoms, 250 k-points, bands at 3 k-points, spin-polarised): 48 s on 16 vCPUs (AMD EPYC).", "PBEsol+U single point (5 atoms, 54 k-points, spin-polarised): 4 s on 4 vCPUs (Intel Xeon).", "HSE06 single point (5 atoms, 250 k-points, spin-polarised): 26 s on 16 vCPUs (AMD EPYC).", "Together these used 20 vCPU-minutes."]}}